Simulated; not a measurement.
{"material": "Pb(111) on Ta₂B(101) (CuAl₂ structure)", "family": "metal films on borides", "design": {"metal": "Pb(111)", "substrate": "Ta2B(101)"}, "interface": "Pb(111) on Ta₂B(101) (CuAl₂ structure)", "metal_structure": "fcc", "model": "A clean film on a clean face, at 0 K. It is strained to a common cell with at least six of its atoms to a layer, and never to a smaller one or a multiple of that, even where the two lattices match, so it usually meets the face at many different sites. The work of adhesion is the work to part them, or twice the metal's surface energy if that is less. The contact angle follows from it by the Young–Dupré equation.", "method": "r²SCAN+rVV10 with PAW at 450 eV, in the DFT code. The learned potential PET-MAD searched for the face's reconstruction and the film's placing, and DFT relaxed the lowest that it found, with the ceramic's lower half held and the film's outer layers rigid. There is no dipole correction. Each material's crystal and surface energy, and an insulator's band edges, were calculated once beforehand, and aren't among this design's timed runs.", "check_against_measurements": {"summary": "The work of adhesion was compared with published wetting, mostly read at second hand (Samsonov 1973, Passerone 2006 and 2007, and others). Nearly all is of liquid drops, whose works were divided by 0.78, the median ratio of the liquids' measured tensions to the calculated surface energies. On 18 pairs, changes were 1.21 J/m² off, against 1.36 for predicting none. All 18 were calculated to wet fully, though 13 were measured at over 90°, perhaps on oxidised faces. Each value is then twice the metal's surface energy, whatever the substrate. With one disputed pair, Cu on TiB₂, the method is no better than predicting no change. The height is unchecked. Those pairs are all on TiB₂, ZrB₂ and HfB₂, so the other borides are unchecked, as are films of Sb, Bi and compounds.", "properties": {"work of adhesion": {"bar": "missed, with an error in a change of 1.21 J/m² where at most 0.45 was allowed, and 55% of signs right where 80% were needed", "least_change_taken_as_resolved": "1.3 J/m²"}}}, "caution": "Some of these results are doubtful; see the notes after them.", "work_of_adhesion_J_per_m2": 0.93, "work_to_part_J_per_m2": 2.4, "work_to_part_before_sides_relax_J_per_m2": 2.86, "work_to_part_by_PET_MAD_J_per_m2": 2.04, "given_back_as_sides_relax_J_per_m2": {"film": 0.38, "ceramic": 0.08}, "contact_angle_degrees": 0, "metal_surface_energy_J_per_m2": 0.47, "ceramic_surface_energy_mean_of_both_faces_J_per_m2": 3.65, "first_layer_above_highest_ceramic_atom_angstrom": 2.0, "first_layer_to_nearest_ceramic_atom": {"Pb–Ta": {"least_angstrom": 2.86, "mean_angstrom": 2.97, "film_atoms": 8, "film_atoms_near_the_least": 8, "near_means_within_angstrom": 0.35}, "Pb–B": {"least_angstrom": 2.6, "mean_angstrom": 3.14, "film_atoms": 8, "film_atoms_near_the_least": 5, "near_means_within_angstrom": 0.35}}, "in_the_top_angstrom_of_a_cell_of_the_bare_face": "2 Ta and 1 B", "area_angstrom2": 87.1, "film_principal_strains": [0.0651, -0.0378], "angle_as_laid_between_film_shortest_in_plane_bond_and_face_shortest_repeat_degrees": 9.5, "k_mesh": [3, 3, 1], "crystals": ["Ta₂B is indexed in I4/mcm, with a = 5.775 Å, c = 4.853 Å, as DFT relaxed it. It started from the Crystallography Open Database's entry 1511330, which PET-MAD relaxed first."], "structure_relaxed_by_PET_MAD": {"cell_angstrom": [[2.271, 9.171, 0.0], [-9.5, 0.0, 0.0], [0.0, 0.0, 31.806]], "elements": ["Ta", "Ta", "Ta", "Ta", "B", "B", "B", "B", "Ta", "Ta", "Ta", "Ta", "Ta", "Ta", "Ta", "Ta", "B", "B", "B", "B", "Ta", "Ta", "Ta", "Ta", "Ta", "Ta", "Ta", "Ta", "B", "B", "B", "B", "Ta", "Ta", "Ta", "Ta", "Ta", "Ta", "Ta", "Ta", "B", "B", "B", "B", "Ta", "Ta", "Ta", "Ta", "Ta", "Ta", "Ta", "Ta", "B", "B", "B", "B", "Ta", "Ta", "Ta", "Ta", "Ta", "Ta", "Ta", "Ta", "B", "B", "B", "B", "Ta", "Ta", "Ta", "Ta", "Pb", "Pb", "Pb", "Pb", "Pb", "Pb", "Pb", "Pb", "Pb", "Pb", "Pb", "Pb", "Pb", "Pb", "Pb", "Pb", "Pb", "Pb", "Pb", "Pb", "Pb", "Pb", "Pb", "Pb", "Pb", "Pb", "Pb", "Pb", "Pb", "Pb", "Pb", "Pb"], "positions_angstrom": [[-2.012, 3.954, 5.5], [-3.251, 8.539, 5.5], [-6.762, 3.954, 5.5], [1.499, 8.539, 5.5], [-4.455, 3.438, 5.976], [-5.694, 8.023, 5.976], [0.295, 3.438, 5.976], [-0.944, 8.023, 5.976], [-3.19, 1.172, 6.018], [-4.429, 5.758, 6.018], [-7.94, 1.172, 6.018], [0.321, 5.758, 6.018], [-0.816, 1.755, 7.234], [-2.055, 6.34, 7.234], [-5.566, 1.755, 7.234], [-6.805, 6.34, 7.234], [-5.43, 4.171, 7.446], [-6.669, 8.757, 7.446], [-0.68, 4.171, 7.446], [-1.919, 8.757, 7.446], [-3.124, 3.683, 7.908], [-4.363, 8.269, 7.908], [-7.874, 3.683, 7.908], [0.387, 8.269, 7.908], [-3.253, 1.217, 9.08], [-4.492, 5.802, 9.08], [-8.003, 1.217, 9.08], [0.258, 5.802, 9.08], [-0.916, 0.708, 9.565], [-2.155, 5.293, 9.565], [-5.666, 0.708, 9.565], [-6.905, 5.293, 9.565], [-0.862, 3.084, 9.727], [-2.101, 7.669, 9.727], [-5.612, 3.084, 9.727], [-6.851, 7.669, 9.727], [-3.268, 3.631, 11.02], [-4.508, 8.218, 11.016], [-8.016, 3.633, 11.014], [0.244, 8.215, 11.01], [-1.937, 1.444, 11.1], [-3.18, 6.027, 11.105], [-6.686, 1.442, 11.103], [-7.924, 6.031, 11.1], [-4.374, 0.974, 11.641], [-5.612, 5.565, 11.646], [-9.123, 0.98, 11.642], [-0.867, 5.563, 11.635], [-1.037, 3.096, 12.801], [-2.283, 7.674, 12.799], [-5.776, 3.094, 12.805], [-7.025, 7.682, 12.818], [-3.454, 2.616, 13.348], [-4.697, 7.21, 13.344], [-8.203, 2.628, 13.326], [0.045, 7.204, 13.329], [-2.092, 0.456, 13.434], [-3.35, 5.042, 13.465], [-6.854, 0.47, 13.455], [-8.094, 5.057, 13.446], [-4.476, 0.997, 14.777], [-5.716, 5.616, 14.801], [-9.223, 1.043, 14.785], [-0.974, 5.603, 14.765], [-4.448, 3.358, 14.727], [-5.699, 7.974, 14.718], [0.289, 3.378, 14.69], [-0.956, 7.969, 14.679], [-2.095, 2.731, 15.309], [-3.388, 7.454, 15.311], [-6.909, 2.99, 15.291], [1.351, 7.421, 15.304], [-1.535, 11.073, 17.663], [1.27, 16.719, 17.294], [2.35, 13.209, 17.237], [-4.088, 13.214, 17.99], [-4.469, 9.764, 16.86], [-0.988, 14.176, 16.86], [-8.103, 9.742, 17.502], [-3.7, 16.322, 17.494], [1.277, 12.48, 20.495], [1.57, 9.076, 20.564], [4.093, 14.748, 20.605], [-1.953, 13.584, 20.584], [-1.758, 10.094, 20.67], [0.838, 15.868, 20.482], [-5.041, 11.158, 20.567], [-4.736, 7.777, 20.49], [2.202, 14.146, 23.445], [2.538, 10.706, 23.445], [2.874, 7.267, 23.445], [-1.076, 15.292, 23.445], [-0.74, 11.853, 23.445], [-0.405, 8.414, 23.445], [-4.019, 12.999, 23.445], [-3.683, 9.56, 23.445], [0.464, 10.324, 26.306], [3.072, 16.056, 26.306], [3.407, 12.617, 26.306], [-2.814, 11.471, 26.306], [-2.479, 8.031, 26.306], [0.129, 13.763, 26.306], [-5.757, 9.178, 26.306], [-3.15, 14.91, 26.306]]}, "structure_relaxed_by_DFT": {"cell_angstrom": [[2.271, 9.171, 0.0], [-9.5, 0.0, 0.0], [0.0, 0.0, 31.806]], "elements": ["Ta", "Ta", "Ta", "Ta", "B", "B", "B", "B", "Ta", "Ta", "Ta", "Ta", "Ta", "Ta", "Ta", "Ta", "B", "B", "B", "B", "Ta", "Ta", "Ta", "Ta", "Ta", "Ta", "Ta", "Ta", "B", "B", "B", "B", "Ta", "Ta", "Ta", "Ta", "Ta", "Ta", "Ta", "Ta", "B", "B", "B", "B", "Ta", "Ta", "Ta", "Ta", "Ta", "Ta", "Ta", "Ta", "B", "B", "B", "B", "Ta", "Ta", "Ta", "Ta", "Ta", "Ta", "Ta", "Ta", "B", "B", "B", "B", "Ta", "Ta", "Ta", "Ta", "Pb", "Pb", "Pb", "Pb", "Pb", "Pb", "Pb", "Pb", "Pb", "Pb", "Pb", "Pb", "Pb", "Pb", "Pb", "Pb", "Pb", "Pb", "Pb", "Pb", "Pb", "Pb", "Pb", "Pb", "Pb", "Pb", "Pb", "Pb", "Pb", "Pb", "Pb", "Pb"], "positions_angstrom": [[-2.012, 3.954, 5.5], [-3.251, 8.539, 5.5], [-6.762, 3.954, 5.5], [1.499, 8.539, 5.5], [-4.455, 3.438, 5.976], [-5.694, 8.023, 5.976], [0.295, 3.438, 5.976], [-0.944, 8.023, 5.976], [-3.19, 1.172, 6.018], [-4.429, 5.758, 6.018], [-7.94, 1.172, 6.018], [0.321, 5.758, 6.018], [-0.816, 1.755, 7.234], [-2.055, 6.34, 7.234], [-5.566, 1.755, 7.234], [-6.805, 6.34, 7.234], [-5.43, 4.171, 7.446], [-6.669, 8.757, 7.446], [-0.68, 4.171, 7.446], [-1.919, 8.757, 7.446], [-3.124, 3.683, 7.908], [-4.363, 8.269, 7.908], [-7.874, 3.683, 7.908], [0.387, 8.269, 7.908], [-3.253, 1.217, 9.08], [-4.492, 5.802, 9.08], [-8.003, 1.217, 9.08], [0.258, 5.802, 9.08], [-0.916, 0.708, 9.565], [-2.155, 5.293, 9.565], [-5.666, 0.708, 9.565], [-6.905, 5.293, 9.565], [-0.862, 3.084, 9.727], [-2.101, 7.669, 9.727], [-5.612, 3.084, 9.727], [-6.851, 7.669, 9.727], [-3.268, 3.642, 10.989], [-4.509, 8.228, 10.988], [-8.015, 3.646, 10.984], [0.245, 8.229, 10.988], [-1.966, 1.47, 11.126], [-3.212, 6.05, 11.13], [-6.721, 1.469, 11.13], [-7.957, 6.061, 11.131], [-4.398, 0.958, 11.619], [-5.637, 5.549, 11.625], [-9.146, 0.964, 11.616], [-0.89, 5.547, 11.61], [-1.003, 3.088, 12.785], [-2.248, 7.661, 12.784], [-5.746, 3.082, 12.786], [-6.984, 7.677, 12.805], [-3.438, 2.594, 13.295], [-4.671, 7.174, 13.292], [-8.184, 2.602, 13.263], [0.062, 7.174, 13.269], [-2.086, 0.417, 13.419], [-3.33, 4.993, 13.45], [-6.829, 0.417, 13.441], [-8.082, 5.015, 13.424], [-4.475, 0.988, 14.716], [-5.733, 5.583, 14.731], [-9.213, 1.008, 14.697], [-0.966, 5.595, 14.707], [-4.45, 3.341, 14.697], [-5.67, 7.92, 14.688], [0.302, 3.344, 14.672], [-0.945, 7.952, 14.662], [-2.07, 2.664, 15.27], [-3.359, 7.419, 15.28], [-6.897, 2.955, 15.264], [1.358, 7.343, 15.264], [-1.545, 11.002, 17.555], [1.325, 16.655, 17.238], [2.412, 13.302, 17.145], [-4.085, 13.049, 18.003], [-4.524, 9.681, 16.742], [-1.026, 14.1, 16.736], [-8.085, 9.724, 17.366], [-3.768, 16.215, 17.476], [1.251, 12.482, 20.395], [1.574, 9.016, 20.404], [4.041, 14.715, 20.475], [-1.908, 13.598, 20.44], [-1.768, 10.061, 20.542], [0.835, 15.836, 20.387], [-5.074, 11.149, 20.561], [-4.692, 7.79, 20.388], [2.191, 14.15, 23.279], [2.527, 10.711, 23.279], [2.863, 7.272, 23.279], [-1.087, 15.296, 23.279], [-0.752, 11.857, 23.279], [-0.416, 8.418, 23.279], [-4.03, 13.004, 23.279], [-3.694, 9.564, 23.279], [0.453, 10.329, 26.139], [3.06, 16.061, 26.139], [3.396, 12.622, 26.139], [-2.825, 11.475, 26.139], [-2.49, 8.036, 26.139], [0.118, 13.768, 26.139], [-5.768, 9.182, 26.139], [-3.161, 14.914, 26.139]]}, "work_of_adhesion_is_capped": "The calculated work to part is larger than the metal's own work of cohesion, so the work of adhesion is the latter. The work to part is the interface's, and a margin of under about 0.1 J/m² doesn't settle which would break first.", "notes_on_the_results": {"warnings": ["The first layer's atoms have moved sideways against one another by 0.7 Å in rms, so that layer has turned or rearranged under the rest of the film, and the results are for that structure. In PET-MAD this placing takes 2.04 J/m² to part, against a median of 2.02 for all 16."]}, "run_times": ["search of a film's placings with PET-MAD (104 atoms): 105 s on 16 vCPUs (AMD EPYC).", "r²SCAN+rVV10 relaxation of a slab, 5 runs (32 to 104 atoms): 55 to 621 s each on 16 vCPUs (AMD EPYC, Intel Xeon)."]}